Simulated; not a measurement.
{"formula": "MoRu3", "space_group": "Imm2", "property": "Bader charges", "method": {"name": "r²SCAN, with Bader's analysis of the density", "program": "our DFT code", "known_error": "In our tests on over 100 crystals, our DFT code's and VASP's mean charges of an element differed by 0.01 e in the median, and by about 0.3 e at most, in perchlorates, where our DFT code's match a calculation with all the electrons."}, "notes": ["A Bader charge is not an oxidation state: in a salt it's usually smaller, and in an alloy it also counts how the atoms share the space.", "Our own script averages the atoms' charges, and gives any maximum of the density on a bond between two like atoms of a non-metal or metalloid to those atoms.", "Electrons between the atoms, as in an electride, count as an atom's unless the density has a maximum there."], "caution": "The crystal's structure or ground state is in some doubt; see the notes after the results.", "values": {"mean_charges_e": {"Mo": 0.71, "Ru": -0.24}, "mean_basin_volumes_Å3": {"Mo": 12.9, "Ru": 14.3}}, "structure": {"cell": {"a": 2.733, "b": 8.647, "c": 4.731}, "sites": [["Mo", "2a", 0, 0, 0], ["Ru", "2b", 0, 0.5, 0.0032], ["Ru", "4d", 0, 0.2483, 0.6708]], "relaxed_in": "r²SCAN", "starting_structure": "a calculated one from the Alexandria database"}, "ground_state": {"method": "r²SCAN", "program": "our DFT code", "energy_above_hull_meV_per_atom": 32, "magnetic_order": "none"}, "notes_on_the_results": {"notes": ["The remaining notes are on the crystal's structure and ground state.", "The crystal lies 32 meV per atom above another structure of this formula, one from the Materials Project in space group P6_3/mmc."]}, "run_times": {"this_property": ["Our DFT code, r²SCAN single point with Bader charges (4 atoms, 3,888 k-points): 28 s on 4 vCPUs (AMD EPYC)."]}}